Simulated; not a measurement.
{"formula": "Sr2Pt3AgIn4", "space_group": "P-4m2", "property": "orbital make-up of the electronic states", "method": {"name": "r²SCAN, with Löwdin's projections of the states", "program": "our DFT code", "known_error": "In our tests on 61 crystals, our DFT code and VASP agreed within 0.05 eV on a centre and 1 point on a share nine times in ten, but another choice of orbitals often changes a share by 10 to 60% of itself, and typically moves a centre by 0.1 eV, or by 0.3 for an early metal's d and 0.7 for a metal's p."}, "notes": ["Our DFT code projects the states on free atoms' orbitals, made orthogonal by Löwdin's method, and our own script averages over energy, so counts and shares are approximate.", "A shell's centre is the mean energy of the middle 80% of its filled states, over all its element's atoms, and its marks are the means around their 10% and 90% points. Its count includes its share of the bonds, so a formally empty shell has one too.", "Energies are from the Fermi level, and states are counted down to −12 eV, or −17 for In 5s and In 5p. A shell may have gaps between its marks, so its centre is a mean and needn't be a level. Weight in a distant band can pull a mark far out, and the centre too.", "Densities of states are of both spins, and are converged to about 5%, except beside narrow peaks and in dips. Those at the Fermi level are averaged over about 0.1 eV, so beside a steep edge they take in its tail.", "The rest of the states lies in shells that aren't named, such as most elements' outer s, or in no orbital, as between the atoms. Most metals' empty p shells aren't projected on, so their neighbours' counts and shares take in part of that weight.", "The empty d shell of Sr is projected on for the shares, and not for the counts.", "The d shell of Sr is wide enough to take in part of the neighbours' states, so its weight at the Fermi level can be too high.", "These states are calculated without spin–orbit coupling, which would split In 5p and Pt 5d."], "structure": {"cell": {"a": 4.718, "c": 10.708}, "sites": [["Sr", "2g", 0, 0.5, 0.244], ["Pt", "1a", 0, 0, 0], ["Pt", "2g", 0, 0.5, 0.628], ["Ag", "1b", 0.5, 0.5, 0], ["In", "1c", 0.5, 0.5, 0.5], ["In", "1d", 0, 0, 0.5], ["In", "2g", 0, 0.5, 0.8743]], "relaxed_in": "r²SCAN", "starting_structure": "a calculated one from the Alexandria database"}, "values": {"filled_shells": {"Pt 5d": {"electrons_per_atom": 9.2, "centre_eV": -3.04, "lower_mark_eV": -4.2, "upper_mark_eV": -2.0}, "Ag 4d": {"electrons_per_atom": 9.8, "centre_eV": -5.32, "lower_mark_eV": -6.0, "upper_mark_eV": -4.4}, "In 5s": {"electrons_per_atom": 1.3, "centre_eV": -5.76, "lower_mark_eV": -8.0, "upper_mark_eV": -1.3}, "In 5p": {"electrons_per_atom": 2.3, "centre_eV": -2.85, "lower_mark_eV": -6.1, "upper_mark_eV": -0.4}}, "states_at_the_fermi_level_per_eV_per_atom": 0.47, "mean_states_per_eV_per_atom_in_ranges_from_the_fermi_level": {"−1.5 to 0 eV": 0.4, "−0.3 to 0 eV": 0.47, "0 to 0.3 eV": 0.47, "0 to 1.5 eV": 0.43}, "shares_at_the_fermi_level_percent": {"In 5p": 47, "Sr 4d": 20, "Pt 5d": 17, "In 5s": 6, "Ag 4d": 1, "the rest": 9}, "states_at_the_fermi_level_per_eV_per_atom_of_its_element": {"Sr 4d": 0.46, "Pt 5d": 0.27, "Ag 4d": 0.054, "In 5s": 0.071, "In 5p": 0.55}}, "ground_state": {"method": "r²SCAN", "program": "our DFT code", "energy_above_hull_meV_per_atom": 40, "magnetic_order": "none"}, "notes_on_the_results": {"notes": ["Within 1.5 eV of the Fermi level the density of states, per eV and atom and averaged over about 0.1 eV, is highest (0.54) at +0.45 eV. Within 1.5 eV of the Fermi level it is lowest (0.30) at −1.35 eV."]}, "run_times": {"this_property": ["Our DFT code, r²SCAN single point with density of states, 2 runs (10 atoms, 256 k-points, 1,176-point k-mesh for the density of states): 37 to 43 s each on 16 vCPUs (AMD EPYC).", "Of these, the runs added for the analysis of the shells (methods run: r²SCAN) used 9.9 vCPU-minutes.", "Of these, the runs added for the analysis of the Fermi level (methods run: r²SCAN) used 11 vCPU-minutes.", "A calculation may also rest on runs that weren't added for it."]}}